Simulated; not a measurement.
{"formula": "K2Be3Se4", "space_group": "P2/c", "property": "refractive index and optical absorption", "method": {"name": "r²SCAN by independent particles, moved to HSE06's gap, without excitons, local fields, phonons or spin–orbit coupling", "program": "dft", "known_error": "In our tests on 54 crystals with direct gaps over 1.2 eV, it missed the refractive index measured below the gap by 3% on average, while Abbe numbers were about a quarter too high, and absorption near the edge was often only half the measured."}, "notes": ["The onsets share the error of HSE06's gap. In our tests on 150 semiconductors to which it gave 1 to 4 eV, HSE06 missed the measured gap by 0.3 eV on average, and was up to about 1 eV too narrow in ionic ones.", "Coordinates of k are in the reciprocal axes of the conventional cell.", "The remaining notes are on the crystal's structure and ground state.", "The gap in r²SCAN is typically 20 to 30% too narrow, by our tests."], "caution": "Some of these results are doubtful; see the notes after them.", "structure": {"cell": {"a": 7.208, "b": 5.452, "c": 10.754, "beta": 111.86}, "sites": [["K", "2a", 0, 0, 0], ["K", "2e", 0, 0.4841, 0.25], ["Be", "2f", 0.5, 0.7495, 0.25], ["Be", "4g", 0.5001, 0.2498, 0.0134], ["Se", "4g", 0.3117, 0.0217, 0.8336], ["Se", "4g", 0.312, 0.4796, 0.5726]], "relaxed_in": "r²SCAN", "starting_structure": "a guess, made by putting other elements into another crystal's structure, and relaxing or resizing it with learned potentials"}, "values": {"refractive_index_at_long_wavelengths": 2.14, "electronic_permittivity": 4.6, "refractive_index_at_589_nm": 2.22, "refractive_index_at_589_nm_by_polarisation": {"perpendicular to the bc plane": 2.18, "along b": 2.24, "along c": 2.24}, "birefringence_at_long_wavelengths": 0.052, "birefringence_at_589_nm": 0.06, "abbe_number": 23, "onset_of_direct_absorption_at_1_per_μm_eV": 4.66, "onset_above_band_gap_eV": 0.68, "onset_of_direct_absorption_at_10_per_μm_eV": 5.04, "direct_absorption_at_589_nm_per_μm": 0, "efficiency_of_an_ideal_solar_cell_0.5_μm_thick_by_direct_absorption_percent": 0.0}, "ground_state": {"method": "r²SCAN", "program": "dft", "energy_above_hull_meV_per_atom": 0, "magnetic_order": "none"}, "notes_on_the_results": {"notes": ["Every transition is moved up by 0.39 eV, which makes the least direct gap 4.01 eV, as in HSE06. The band gap in HSE06 is 3.97 eV, and without phonons nothing is absorbed between the two.", "The transition across r²SCAN's least direct gap, at the zone-boundary point k = (0.5, 0, 0), is forbidden or nearly so: its Kane energy 2|p|²/m is under 0.01 eV. The first transition at that point whose mean Kane energy is 1 eV or more lies 1.24 eV higher.", "Direct absorption that is under 1 per μm, but can still matter in a thick piece, begins at the least direct gap of 4.01 eV.", "Some polarisation reaches 1 per μm at 4.62 eV, and at 4.83 eV all of them do, a spread of 0.22 eV. The first polarisation lies along b and the last perpendicular to the bc plane, 90° apart.", "Up to 11 eV, the mean ε₂, smoothed by 0.1 eV, has a peak of 11 at 7.2 eV.", "Spin–orbit coupling, which is left out, narrows the band gap by 0.10 eV, and may move the onsets by as much."]}, "run_times": {"this_property": ["HSE06 single point with band energies (18 atoms, 12 k-points, bands at 8 k-points): 12 s on 16 vCPUs (AMD EPYC).", "r²SCAN single point with independent-particle optics (18 atoms, 50 k-points, 162 bands, k·p interpolation between the k-points): 2.4 min on 4 vCPUs (Intel Xeon).", "r²SCAN single point with independent-particle optics (18 atoms, 50 k-points, 1 k-point for the optics, 39 empty bands): 43 s on 4 vCPUs (Intel Xeon).", "Together these used 15 vCPU-minutes."]}}